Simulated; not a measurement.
{"formula": "Mg6CuAg", "space_group": "I4/mmm", "property": "orbital make-up of the electronic states", "method": {"name": "r²SCAN, with Löwdin's projections of the states", "program": "our DFT code", "known_error": "In our tests on 61 crystals, our DFT code and VASP agreed within 0.05 eV on a centre and 1 point on a share nine times in ten, but another choice of orbitals often changes a share by 10 to 60% of itself, and typically moves a centre by 0.1 eV, or by 0.3 for an early metal's d and 0.7 for a metal's p."}, "notes": ["Our DFT code projects the states on free atoms' orbitals, made orthogonal by Löwdin's method, and our own script averages over energy, so counts and shares are approximate.", "A shell's centre is the mean energy of the middle 80% of its filled states, over all its element's atoms, and its marks are the means around their 10% and 90% points. Its count includes its share of the bonds, so a formally empty shell has one too.", "Energies are from the Fermi level, and states are counted down to −12 eV. A shell may have gaps between its marks, so its centre is a mean and needn't be a level. Weight in a distant band can pull a mark far out, and the centre too.", "Densities of states are of both spins, and are converged to about 5%, except beside narrow peaks and in dips. Those at the Fermi level are averaged over about 0.1 eV, so beside a steep edge they take in its tail."], "caution": "Some of these results are doubtful; see the notes after them.", "structure": {"cell": {"a": 4.647, "c": 14.428}, "sites": [["Mg", "4e", 0, 0, 0.2493], ["Mg", "8g", 0, 0.5, 0.1064], ["Cu", "2a", 0, 0, 0], ["Ag", "2b", 0, 0, 0.5]], "relaxed_in": "r²SCAN", "starting_structure": "a calculated one from the Alexandria database"}, "values": {"filled_shells": {"Cu 3d": {"electrons_per_atom": 9.9, "centre_eV": -3.17, "lower_mark_eV": -3.5, "upper_mark_eV": -2.7}, "Ag 4d": {"electrons_per_atom": 9.9, "centre_eV": -5.73, "lower_mark_eV": -6.0, "upper_mark_eV": -5.1}}, "states_at_the_fermi_level_per_eV_per_atom": 0.29, "mean_states_per_eV_per_atom_in_ranges_from_the_fermi_level": {"−1.5 to 0 eV": 0.32, "−0.3 to 0 eV": 0.28, "0 to 0.3 eV": 0.31, "0 to 1.5 eV": 0.34}, "shares_at_the_fermi_level_percent": {"Cu 3d": 2, "Ag 4d": 1, "the rest": 97}, "states_at_the_fermi_level_per_eV_per_atom_of_its_element": {"Cu 3d": 0.046, "Ag 4d": 0.023}}, "ground_state": {"method": "r²SCAN", "program": "our DFT code", "energy_above_hull_meV_per_atom": 48, "magnetic_order": "none"}, "notes_on_the_results": {"notes": ["Within 1.5 eV of the Fermi level the density of states, per eV and atom and averaged over about 0.1 eV, is highest (0.40) at +1.20 eV. Within 1.5 eV of the Fermi level it is lowest (0.28) at −0.10 eV.", "The rest of the states lies in shells that aren't named, such as most elements' outer s, or in no orbital, as between the atoms. At the Fermi level it is so large that the named shells are a poor description. Most metals' empty p shells aren't projected on, so their neighbours' counts and shares take in part of that weight."]}, "run_times": {"this_property": ["Our DFT code, r²SCAN single point with density of states (8 atoms, 8×8×8 k-mesh, 15×15×15 k-mesh for the density of states): 16 s on 16 vCPUs (AMD EPYC)."]}}